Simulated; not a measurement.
{"formula": "Sr3ZnNiO6", "space_group": "R-3c", "property": "spin–orbit splittings at the band edges", "method": {"name": "r²SCAN with spin–orbit coupling", "program": "dft", "known_error": "In our tests on 11 semiconductors with no atom heavier than tellurium, r²SCAN's split-off energies were typically 5% under the measured ones (in Carrier and Wei, arXiv:cond-mat/0403409), while its gaps are usually too narrow, and its spin splittings have had only one test against measurement (Sakano et al., arXiv:1205.3005)."}, "notes": ["The bands, and so the gap, were made self-consistent with spin–orbit coupling, with no atom moved.", "The crystal has an inversion, which with time reversal keeps every level twofold, so no band's spins are split.", "Coordinates of k are in the reciprocal axes of the conventional cell.", "The remaining notes are on the crystal's structure and ground state.", "In a compound of low-spin Fe, Co or Ni without moments, the gap in r²SCAN+U can be too wide as well as too narrow."], "values": {"r²SCAN_gap_without_the_coupling_eV": 1.82, "r²SCAN_gap_with_the_coupling_eV": 1.82, "valence_top_at": "zone-boundary point k = (0.5, 0.5, 0)", "conduction_bottom_at": "Γ", "valence_spin_splitting_meV": 0, "valence_spin_splitting_coefficient_α_eV_Å": 0, "conduction_spin_splitting_meV": 0, "conduction_spin_splitting_coefficient_α_eV_Å": 0}, "structure": {"cell": {"a": 9.498, "c": 10.833}, "sites": [["Sr", "18e", 0.3652, 0, 0.25], ["Zn", "6a", 0, 0, 0.25], ["Ni", "6b", 0, 0, 0], ["O", "36f", 0.0196, 0.1675, 0.3926]], "relaxed_in": "r²SCAN+U (U = 2.4 eV on Ni)", "starting_structure": "a guess, made by putting other elements into another crystal's structure, and relaxing or resizing it with learned potentials"}, "ground_state": {"method": "r²SCAN+U", "program": "dft", "energy_above_hull_meV_per_atom": 0, "magnetic_order": "none"}, "notes_on_the_results": {"notes": ["Without the coupling, neither edge is a threefold level that lies clear of the other bands, so no split-off energy is given."]}, "run_times": {"this_property": ["r²SCAN single point, 2 runs (22 atoms): 13 s (54 k-points) and 20 s (128 k-points) on 4 vCPUs (AMD EPYC).", "r²SCAN single point with band energies, 2 runs (22 atoms, 54 k-points): 8 s (bands at 41 k-points) and 9 s (bands at 42 k-points) on 16 vCPUs (AMD EPYC).", "r²SCAN single point with band energies (22 atoms, 54 k-points, bands at 12 k-points): 14 s on 4 vCPUs (AMD EPYC).", "r²SCAN+SOC single point with band energies (22 atoms, 54 k-points, with a search for the band edges over many further k-points): 18 s on 16 vCPUs (AMD EPYC).", "Together these used 12 vCPU-minutes."]}}